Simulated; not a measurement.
{"formula": "Ti7NbN8", "space_group": "Fm-3m", "property": "core-level shift in X-ray photoemission", "of": {"line": "N 1s", "reference": "TiN, in space group 225"}, "method": {"name": "r²SCAN without spin–orbit coupling, with a core electron lifted to the Fermi level on one atom in a supercell of 64 atoms, and the valence electrons relaxed (ΔSCF). Our own script subtracts the reference crystal's result", "program": "VASP 6.6.1", "known_error": "In our tests on 43 lines of metals it missed the measured shifts by 0.3 eV on average, and Pd's and Pt's in intermetallics were about 0.6 too high."}, "notes": ["The sites of N are numbered as the structure lists them, and a value without a site is the mean over its atoms.", "A positive shift is a higher binding energy than the reference's. The initial-state part is from the level's depth in the ground state, and the screening part is positive where the hole is screened less well than in the reference. Satellites, vibrations and surfaces are left out.", "The level's depth is from the crystal's own cell, and the screening part from two runs of the supercell with the same settings, with the hole and without. There the hole's atom is a species of its own, and the others may have softer PAW files.", "The reference was calculated at its measured structure."], "structure": {"cell": {"a": 8.515}, "sites": [["Ti", "4a", 0, 0, 0], ["Ti", "24d", 0, 0.25, 0.25], ["Nb", "4b", 0.5, 0.5, 0.5], ["N", "8c", 0.25, 0.25, 0.25], ["N", "24e", 0.2461, 0, 0]], "relaxed_in": "r²SCAN", "starting_structure": "an ordered model of a disordered alloy, made by putting other elements into a structure from the Materials Project or the Crystallography Open Database and relaxing it with the learned potential PET-OMat"}, "values": {"binding_energy_from_the_fermi_level_eV": 397.3, "binding_energy_shift_eV": 0.13, "initial_state_part_eV": 0.1, "screening_part_eV": 0.02, "binding_energy_from_the_fermi_level_by_site_eV": {"N1": 397.23, "N2": 397.32}, "binding_energy_shift_by_site_eV": {"N1": 0.06, "N2": 0.15}, "initial_state_part_by_site_eV": {"N1": 0.03, "N2": 0.13}, "screening_part_by_site_eV": {"N1": 0.03, "N2": 0.02}, "counted_from": "the Fermi level", "reference_counted_from": "the Fermi level"}, "ground_state": {"method": "r²SCAN", "program": "our DFT code", "energy_above_hull_meV_per_atom": 27, "magnetic_order": "none"}, "run_times": {"this_property": ["VASP, r²SCAN ground state with its core levels, 2 runs: 46 s (2 atoms, 22×22×22 k-mesh) and 2.0 min (16 atoms, 8×8×8 k-mesh) on 16 vCPUs (AMD EPYC).", "VASP, r²SCAN ΔSCF core-level binding energy from a ground state and a core-hole run, 3 runs: from 6.1 min (54 atoms, 4×4×4 k-mesh) to 9.7 min (64 atoms, 54 k-points) on 16 vCPUs (AMD EPYC), summing to 23 min.", "Together these used 6.8 vCPU-hours.", "Its runs, timed or not, include those on its reference."]}}